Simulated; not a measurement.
{"formula": "NbVAu", "space_group": "P-1", "property": "orbital make-up of the electronic states", "method": {"name": "r²SCAN, with Löwdin's projections of the states", "program": "our DFT code", "known_error": "In our tests on 61 crystals, our DFT code and VASP agreed within 0.05 eV on a centre and 1 point on a share nine times in ten, but another choice of orbitals often changes a share by 10 to 60% of itself, and typically moves a centre by 0.1 eV, or by 0.3 for an early metal's d and 0.7 for a metal's p."}, "notes": ["Our DFT code projects the states on free atoms' orbitals, made orthogonal by Löwdin's method, and our own script averages over energy, so counts and shares are approximate.", "A shell's centre is the mean energy of the middle 80% of its filled states, over all its element's atoms, and its marks are the means around their 10% and 90% points. Its count includes its share of the bonds, so a formally empty shell has one too.", "Energies are from the Fermi level, and states are counted down to −12 eV, or −17 for Nb 4d and V 3d. A shell may have gaps between its marks, so its centre is a mean and needn't be a level. Weight in a distant band can pull a mark far out, and the centre too.", "Densities of states are of both spins, and are converged to about 5%, except beside narrow peaks and in dips. Those at the Fermi level are averaged over about 0.1 eV, so beside a steep edge they take in its tail.", "The rest of the states lies in shells that aren't named, such as most elements' outer s, or in no orbital, as between the atoms. Most metals' empty p shells aren't projected on, so their neighbours' counts and shares take in part of that weight.", "These states are calculated without spin–orbit coupling, which would split Au 5d."], "caution": "The crystal's structure or ground state is in some doubt; see the notes after the results.", "values": {"filled_shells": {"Nb 4d": {"electrons_per_atom": 4.4, "centre_eV": -2.04, "lower_mark_eV": -4.8, "upper_mark_eV": -0.5}, "V 3d": {"electrons_per_atom": 3.9, "centre_eV": -1.44, "lower_mark_eV": -3.4, "upper_mark_eV": -0.4}, "Au 5d": {"electrons_per_atom": 9.6, "centre_eV": -5.28, "lower_mark_eV": -6.7, "upper_mark_eV": -3.1}}, "states_at_the_fermi_level_per_eV_per_atom": 0.76, "mean_states_per_eV_per_atom_in_ranges_from_the_fermi_level": {"−1.5 to 0 eV": 1.02, "−0.3 to 0 eV": 0.7, "0 to 0.3 eV": 0.68, "0 to 1.5 eV": 0.74}, "shares_at_the_fermi_level_percent": {"V 3d": 46, "Nb 4d": 32, "Au 5d": 5, "the rest": 17}, "states_at_the_fermi_level_per_eV_per_atom_of_its_element": {"Nb 4d": 0.73, "V 3d": 1.05, "Au 5d": 0.12}}, "structure": {"cell": {"a": 2.732, "b": 5.546, "c": 6.861, "alpha": 98.37, "beta": 99.89, "gamma": 102.46}, "sites": [["Nb", "2i", 0.1806, 0.0903, 0.3344], ["V", "2i", 0.1524, 0.5845, 0.3468], ["Au", "2i", 0.4519, 0.7426, 0.0082]], "relaxed_in": "r²SCAN", "starting_structure": "a calculated one from the Alexandria database"}, "ground_state": {"method": "r²SCAN", "program": "our DFT code", "energy_above_hull_meV_per_atom": 87, "magnetic_order": "antiferromagnetic"}, "notes_on_the_results": {"notes": ["Within 1.5 eV of the Fermi level the density of states, per eV and atom and averaged over about 0.1 eV, is highest (1.31) at −1.15 eV. Within 1.5 eV of the Fermi level it is lowest (0.63) at +0.25 eV.", "The remaining notes are on the crystal's structure and ground state.", "Only some starts reach its moments, and DFT often gives such a metal moments that the real one lacks, so this one's may not be real."]}, "run_times": {"this_property": ["Our DFT code, r²SCAN single point with density of states (12 atoms, 294 k-points, 1,690-point k-mesh for the density of states, spin-polarised): 2.8 min on 16 vCPUs (AMD EPYC)."]}}